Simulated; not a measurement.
{"material": "amorphous SiO₂/largely crystalline HfO₂ with an oxide layer of 50% La and 50% Lu, at 3.6×10¹⁴ cations/cm²", "family": "thinner and thicker dipole layers between amorphous silica and largely crystalline hafnia", "design": {"dopant": "Lu", "codopant": "La", "share": 50, "cations": 4}, "added_cations_1e14_per_cm2": {"La": 1.81, "Lu": 1.81}, "method": "Learned potentials made this structure. NEP89 quenched the two films, and PET-MAD relaxed them, and then, with every mass set to 25 u, melted the middle of the stack at 5000 K, held it at 3200 K for 4.5 ps, cooled it to 1400 K in 9 ps and then to 100 K, and relaxed it. r²SCAN at 500 eV (PAW, Γ point, dipole correction) then relaxed it for up to 12 steps, towards 0.12 eV/Å. Atoms tagged 0 stayed where the potentials put them, and those tagged 2 moved as one body. The undoped stacks' and crystalline oxides' values were calculated beforehand in the DFT code, with the same PAW files. A threshold shift is the vacuum step of a blank, which is the same stack with a layer of HfO₂, less this stack's. The blank's layer has as many cations as this one. What HSE06 adds to the blank is taken from a blank with eight. No cell was tested for whether bonds still join the silica to the hafnia.", "check_against_measurements": "At this dose the method failed its check. With La, Al and Y, mean shifts from the blank were 0.165 V off, where predicting no shift gives 0.166, though the three came out in the measured order. From the stack with no layer, which wasn't the check's zero, they were 0.05 V off. The measured values were interpolated or scaled from other doses, and the other elements and quantities are unchecked at this one. Measured with La alone, in other stacks: −55 mV for each 10¹⁴/cm² (Suarez-Segovia et al., IEEE Electron Device Letters), and −0.35 V from a cap of unknown dose (Sato et al., VLSI Symposium 2008). No measured shift was compared for Lu.", "limits": "There is no silicon channel, gate metal or fixed charge, and the layer was put at the interface by hand. The potentials have no explicit long-range electrostatics. PET-MAD's energies favour large dipoles more than r²SCAN's do, so it probably exaggerates differences between layers. The slab's free faces can set its gap. The melt's height is fixed by an assumed volume for each oxide, which the added thickness mostly repeats.", "note": "This is one small glass. Its step scatters from glass to glass by 0.6 to 1.2 V, depending on the layer, so only the mean of many is a prediction. A state's shares are as the DFT code divides it among the atoms, and another division would give other shares.", "zero_of_the_shifts": "The blank only adds HfO₂ to HfO₂, which should shift nothing, yet its vacuum step lies 0.21 ± 0.05 V from that of the stack with no layer, for an unknown cause. So the zero of these shifts is unsure by about that much, and those from the blank were mostly more negative than the measured ones.", "threshold_shift_of_all_cells_V": {"mean": -0.319, "standard_error": 0.07, "cells": 128, "mean_from_the_stack_with_no_layer": -0.106}, "r2SCAN": {"vacuum_step_hafnia_less_silica_eV": -1.707, "slab_gap_eV": 3.989, "highest_filled_state_shares": {"O": 0.93, "Si": 0.01, "Hf": 0.03, "La": 0.01, "Lu": 0.01}, "lowest_empty_state_shares": {"O": 0.45, "Si": 0.02, "Hf": 0.46, "La": 0.03, "Lu": 0.04}, "threshold_shift_V": -0.664, "largest_force_left_eV_per_angstrom": 0.162, "dopants": {"La": {"effective_coordination_number": 5.35, "oxygen_bond_angstrom": 2.399, "share_of_its_oxygens_on_Si": 0.67, "share_of_its_oxygens_on_Hf": 0.58}, "Lu": {"effective_coordination_number": 5.72, "oxygen_bond_angstrom": 2.242, "share_of_its_oxygens_on_Si": 0.67, "share_of_its_oxygens_on_Hf": 0.67}}, "Si_O_Si_bridges": 38, "oxygens_on_one_Si": 20, "O_O_bonds": 0}, "structure_from_the_learned_potentials": {"cell_angstrom": [10.5, 10.5, 28.0], "elements": "O O Si O Si Si Si O O O O Si O O O O O O O Si O Si O Si O Si Si O O Si O Si O O O O O Si O O Si O Si Si O O Si O O O O Si Si O O O Si O Si O O O O O O O O Si O Si Si O O O O O Hf O O Hf Hf Hf O O Hf O O O O O Hf O O Hf Hf Hf Hf O O O O O Hf O Hf O O O Hf O O O O O O O Hf Hf Hf Hf Hf O Hf Hf O O O O O O Hf O O Hf O O O Hf O O Hf O O O O La O Lu O O La O O Lu", "tags": "1010111001001001011010101001001001000011101110100000010011100111011000101121211111112112222112121211112112212112222211111121211111112111122111111111111111", "positions_angstrom": [[3.526, 1.07, 9.751], [4.858, 1.587, 7.492], [4.844, 6.631, 9.42], [4.294, 5.002, 6.571], [1.643, 1.986, 12.539], [4.176, 1.035, 11.241], [3.616, 0.853, 16.911], [9.667, 4.363, 5.975], [8.791, 8.791, 8.118], [2.958, 1.066, 12.316], [9.619, 6.216, 7.638], [8.195, 3.984, 6.596], [4.202, 5.197, 10.14], [8.882, 0.385, 5.024], [7.023, 5.058, 6.24], [0.608, 1.64, 11.343], [2.601, 3.229, 5.759], [6.68, 4.207, 10.364], [8.824, 2.75, 10.57], [2.325, 1.642, 5.86], [1.693, 2.902, 16.437], [7.65, 1.052, 5.87], [9.985, 1.36, 15.95], [9.894, 7.629, 8.375], [4.696, 4.624, 12.442], [5.708, 5.776, 6.827], [1.197, 8.036, 6.099], [8.872, 0.714, 12.216], [0.794, 8.129, 7.696], [0.125, 5.529, 6.544], [5.327, 7.481, 10.678], [8.999, 10.402, 8.124], [2.305, 1.253, 7.463], [1.047, 5.543, 11.068], [0.942, 1.291, 5.117], [7.701, 0.554, 7.422], [5.988, 5.991, 8.415], [3.509, 1.893, 8.37], [7.405, 8.337, 12.316], [9.806, 6.954, 12.408], [5.236, 4.086, 11.049], [0.524, 9.231, 5.246], [8.607, 7.801, 13.219], [2.624, 7.592, 13.635], [1.086, 1.538, 14.069], [8.339, 3.732, 8.192], [0.464, 2.487, 15.329], [3.242, 3.494, 8.379], [4.696, 9.592, 6.936], [5.389, 7.23, 6.166], [7.774, 2.646, 5.817], [4.857, 0.524, 6.234], [4.173, 8.086, 6.843], [8.98, 5.316, 10.359], [3.883, 7.493, 8.337], [3.593, 0.827, 5.251], [8.204, 4.017, 9.812], [1.423, 8.198, 14.568], [10.142, 6.279, 10.948], [1.544, 5.079, 7.205], [6.196, 0.616, 5.336], [2.431, 5.947, 13.961], [2.071, 3.514, 12.61], [10.15, 7.537, 9.944], [0.556, 6.672, 5.478], [9.347, 0.412, 9.614], [10.416, 3.872, 14.814], [10.387, 0.167, 5.604], [2.803, 8.039, 5.983], [2.924, 4.26, 6.974], [9.55, 1.345, 10.93], [10.269, 0.291, 7.214], [5.022, 2.793, 19.746], [8.486, 1.083, 20.106], [6.099, 4.554, 21.152], [5.487, 7.686, 16.571], [1.824, 6.3, 22.129], [5.023, 6.3, 19.687], [5.135, 10.34, 11.758], [1.48, 6.391, 18.46], [6.488, 2.986, 16.298], [2.791, 5.288, 12.02], [7.349, 1.005, 16.529], [8.48, 8.122, 20.201], [9.509, 1.052, 21.907], [6.714, 2.746, 14.46], [0.58, 4.678, 18.994], [6.098, 1.054, 21.16], [8.295, 2.802, 22.254], [3.154, 8.052, 22.091], [6.987, 6.306, 20.534], [3.862, 8.504, 14.144], [7.415, 2.821, 18.41], [1.824, 9.798, 22.133], [4.076, 8.054, 20.229], [6.988, 2.803, 20.535], [1.311, 2.832, 18.584], [8.293, 6.296, 22.25], [7.786, 4.641, 16.412], [9.866, 2.929, 17.853], [7.648, 9.736, 18.446], [10.146, 9.585, 17.208], [9.511, 4.552, 21.894], [5.74, 6.746, 13.884], [5.42, 8.215, 12.583], [3.15, 1.05, 22.08], [0.073, 2.794, 21.191], [3.142, 4.294, 18.311], [6.988, 9.804, 20.538], [8.478, 4.473, 20.167], [2.582, 6.286, 20.238], [8.293, 9.798, 22.26], [0.072, 6.3, 21.194], [0.072, 9.798, 21.202], [6.097, 8.054, 21.161], [0.784, 4.547, 22.967], [4.112, 4.546, 20.267], [4.109, 1.049, 20.304], [6.618, 9.523, 16.385], [8.91, 4.678, 18.147], [6.663, 6.355, 15.555], [7.719, 6.349, 18.636], [9.51, 8.052, 21.903], [8.967, 8.028, 18.16], [3.152, 4.554, 22.079], [2.935, 8.166, 18.359], [0.448, 0.985, 18.856], [2.54, 9.839, 20.268], [2.273, 10.368, 16.474], [7.938, 7.958, 16.413], [3.328, 4.35, 16.389], [5.031, 9.806, 19.714], [0.784, 1.052, 22.976], [8.873, 1.148, 17.961], [10.065, 6.304, 17.329], [2.984, 7.423, 12.072], [0.456, 8.051, 18.998], [1.823, 2.799, 22.127], [0.783, 8.046, 22.974], [2.355, 6.155, 16.601], [1.411, 9.791, 18.464], [3.062, 1.157, 18.42], [8.286, 6.56, 14.268], [2.534, 2.798, 20.288], [4.291, 2.246, 16.341], [6.924, 0.906, 13.173], [6.314, 9.628, 14.466], [3.552, 8.301, 16.287], [9.328, 8.96, 14.072], [4.714, 10.175, 16.854], [0.012, 6.08, 14.918], [5.061, 2.438, 11.184], [5.22, 4.751, 16.123], [0.249, 9.992, 15.109]]}, "structure_after_r2SCAN": {"cell_angstrom": [10.5, 10.5, 28.0], "elements": "O O Si O Si Si Si O O O O Si O O O O O O O Si O Si O Si O Si Si O O Si O Si O O O O O Si O O Si O Si Si O O Si O O O O Si Si O O O Si O Si O O O O O O O O Si O Si Si O O O O O Hf O O Hf Hf Hf O O Hf O O O O O Hf O O Hf Hf Hf Hf O O O O O Hf O Hf O O O Hf O O O O O O O Hf Hf Hf Hf Hf O Hf Hf O O O O O O Hf O O Hf O O O Hf O O Hf O O O O La O Lu O O La O O Lu", "tags": "1010111001001001011010101001001001000011101110100000010011100111011000101121211111112112222112121211112112212112222211111121211111112111122111111111111111", "positions_angstrom": [[3.467, 1.072, 9.73], [4.858, 1.587, 7.492], [4.857, 6.688, 9.386], [4.294, 5.002, 6.571], [1.621, 2.246, 12.373], [4.12, 1.208, 11.19], [3.173, 1.246, 16.457], [9.667, 4.363, 5.975], [8.791, 8.791, 8.118], [2.892, 1.243, 12.243], [9.619, 6.216, 7.638], [8.195, 3.984, 6.596], [4.188, 5.283, 10.087], [8.882, 0.385, 5.024], [7.023, 5.058, 6.24], [0.612, 1.98, 11.116], [2.601, 3.229, 5.759], [6.679, 4.324, 10.354], [8.519, 2.575, 10.637], [2.325, 1.642, 5.86], [1.27, 3.3, 16.058], [7.65, 1.052, 5.87], [9.579, 1.716, 15.451], [9.894, 7.629, 8.375], [4.723, 4.795, 12.398], [5.708, 5.776, 6.827], [1.197, 8.036, 6.099], [9.208, 0.732, 12.354], [0.794, 8.129, 7.696], [0.125, 5.529, 6.544], [5.279, 7.602, 10.604], [8.999, 10.402, 8.124], [2.305, 1.253, 7.463], [1.082, 5.559, 10.989], [0.942, 1.291, 5.117], [7.701, 0.554, 7.422], [5.988, 5.991, 8.415], [3.509, 1.893, 8.37], [7.363, 8.494, 12.043], [9.64, 6.863, 12.286], [5.225, 4.231, 11.01], [0.524, 9.231, 5.246], [8.425, 7.806, 12.987], [2.517, 7.871, 13.36], [0.911, 1.832, 13.81], [8.339, 3.732, 8.192], [0.114, 2.841, 14.913], [3.242, 3.494, 8.379], [4.696, 9.592, 6.936], [5.389, 7.23, 6.166], [7.774, 2.646, 5.817], [4.857, 0.524, 6.234], [4.173, 8.086, 6.843], [9.107, 5.116, 10.315], [3.883, 7.493, 8.337], [3.593, 0.827, 5.251], [8.161, 3.938, 9.811], [1.311, 8.482, 14.279], [10.144, 6.204, 10.88], [1.544, 5.079, 7.205], [6.196, 0.616, 5.336], [2.5, 6.216, 13.867], [2.16, 3.719, 12.566], [10.104, 7.505, 9.936], [0.556, 6.672, 5.478], [9.377, 0.403, 9.631], [10.132, 4.195, 14.269], [10.387, 0.167, 5.604], [2.803, 8.039, 5.983], [2.924, 4.26, 6.974], [9.606, 1.365, 10.927], [10.269, 0.291, 7.214], [4.575, 3.169, 19.323], [8.05, 1.433, 19.684], [5.641, 4.93, 20.733], [5.077, 8.083, 16.241], [1.366, 6.677, 21.71], [4.568, 6.681, 19.271], [5.155, 10.576, 11.632], [1.015, 6.759, 18.113], [6.061, 3.312, 15.932], [2.842, 5.49, 11.928], [6.956, 1.356, 16.152], [8.018, 8.472, 19.787], [9.052, 1.428, 21.488], [6.375, 3.025, 14.106], [0.123, 5.03, 18.636], [5.64, 1.43, 20.74], [7.838, 3.178, 21.834], [2.696, 8.428, 21.671], [6.529, 6.683, 20.115], [3.698, 8.885, 13.791], [6.982, 3.179, 18.026], [1.367, 10.174, 21.714], [3.626, 8.435, 19.821], [6.53, 3.179, 20.115], [0.901, 3.233, 18.163], [7.836, 6.672, 21.83], [7.377, 4.91, 16.061], [9.447, 3.283, 17.407], [7.19, 10.081, 18.044], [9.686, 10.012, 16.821], [9.053, 4.929, 21.475], [5.474, 7.061, 13.659], [5.382, 8.556, 12.402], [2.692, 1.426, 21.661], [-0.385, 3.17, 20.772], [2.696, 4.676, 17.881], [6.53, 10.18, 20.118], [8.009, 4.852, 19.767], [2.141, 6.663, 19.842], [7.835, 10.174, 21.841], [-0.386, 6.676, 20.774], [-0.386, 10.174, 20.783], [5.639, 8.43, 20.742], [0.327, 4.923, 22.548], [3.654, 4.92, 19.833], [3.655, 1.429, 19.887], [6.207, 9.873, 16.029], [8.47, 5.006, 17.775], [6.336, 6.67, 15.336], [7.242, 6.702, 18.201], [9.052, 8.428, 21.484], [8.544, 8.4, 17.765], [2.694, 4.93, 21.66], [2.488, 8.557, 17.978], [0.046, 1.379, 18.47], [2.089, 10.234, 19.857], [1.834, 10.74, 16.058], [7.533, 8.319, 16.031], [2.928, 4.768, 15.917], [4.582, 10.185, 19.29], [0.326, 1.428, 22.557], [8.502, 1.486, 17.535], [9.617, 6.66, 16.996], [2.752, 7.588, 11.807], [0.012, 8.453, 18.611], [1.366, 3.175, 21.708], [0.325, 8.423, 22.555], [1.86, 6.53, 16.291], [0.974, 10.182, 18.046], [2.654, 1.522, 17.982], [7.967, 6.648, 14.049], [2.099, 3.165, 19.874], [3.835, 2.642, 15.893], [6.976, 1.274, 12.9], [6.215, 9.96, 14.073], [3.136, 8.692, 15.93], [9.268, 8.814, 13.907], [4.291, 10.589, 16.356], [-0.197, 6.421, 14.678], [4.972, 2.608, 11.068], [4.832, 5.103, 15.824], [-0.069, 10.349, 14.596]]}, "run_times": ["melt and quench of 2 cells with the learned potential PET-MAD, 64 runs (154 atoms): 2,233 to 4,545 s each on 4 vCPUs (AMD EPYC, Intel Xeon).", "r²SCAN relaxation, 128 runs (154 atoms): 103 to 852 s each on 16 vCPUs (AMD EPYC, Intel Xeon).", "HSE06 single point, 4 runs (154 atoms): 422 to 694 s each on 16 vCPUs (AMD EPYC)."]}